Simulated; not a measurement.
{"what": "The passage of one Zr atom through monolayer 1H-MoTe₂ with two Te vacancies, one in each face and as close as they can be.", "series": ["Metals through monolayer 1H-MoTe₂ with two Te vacancies, one in each face and as close as they can be (the metal changes)", "Zr through openings in monolayer 1H-MoTe₂ (the opening changes)", "Zr through sheets with two chalcogen vacancies, one in each face and as close as they can be (the sheet changes)"], "method": "Plane-wave PAW DFT in our DFT code, with a smooth cutoff about 450 eV, Gaussian smearing of 0.01 eV, a dipole correction and a search for lower electronic states at each minimum and top. Structures, and every value that names no other method, are from r²SCAN+rVV10 on Γ alone, at its own lattice constant. The values of HSE06+rVV10, rev-vdW-DF2, RPBE are single points at those structures, and not their own minima or saddles. HSE06's rVV10 has our DFT code's own fitted damping. RPBE has no dispersion. Each value under energies includes the change that r²SCAN+rVV10 gave on a Γ-centred 3×3 k-mesh. The periodic cell is neutral, with one guest, and the sheet free-standing, with no substrate, metal film or field. Energies are static, with no zero-point or thermal terms, and with collinear spin and no spin–orbit coupling.", "search": "The learned potential PET-MAD-S 1.6 proposed the structures: it dropped the atom on up to ten spots of each face (or of one, where they're alike) and put it at 16 random places in the sheet, all within 2.6 Å of the defect's middle, and relaxed 14 ways through, of which 3 had their minima relaxed in DFT. The minima and tops given here were then relaxed in r²SCAN+rVV10, with every atom free and the cell fixed, the tops by a climbing elastic band. The atom was also dropped into the widest channel in r²SCAN+rVV10 itself. The path is the lowest over all those hops, which may be joined through copies by symmetry. Hops that looked far lower than the highest weren't climbed. No search was made for a path on which one of the sheet's atoms goes on in the guest's place, so a lower route may exist. The landings and the path were chosen on the coarser k-mesh. In choosing the deepest minimum, one more within 0.15 eV of the lowest was also compared on the finer one.", "lab_check": "The barriers are unchecked, as we found no measured one for a metal's passage through a known opening. Against related measurements, mostly on supported sheets or bulk crystals, r²SCAN+rVV10 missed two of our marks. Taking a top under the free atom's energy plus 0.3 eV as passable, it gave 4 of 5 reported outcomes (3 of them inferred with DFT's help), but not the only one that was blocked, Au at bilayer silica. For K on graphene it gave a binding 46% (0.46 eV) stronger, and a height just over 7% lower, than those on graphite, against marks of 25% and 7%. It met our marks on 6 bond lengths in graphene's holes (1.2% off on average; 4 are EXAFS fits of N-doped carbon powders) and on adatoms' sites and magnetism (5 of 6 right, but not Co's site).", "known_errors": "The search can miss a lower path or minimum. A second one, with other random starts and twice the effort, moved 5 of 58 random cases' barriers by over 0.1 eV: one down by 0.4 eV (53%), and four up by 8 to 14%. Another learned potential led DFT to a barrier over 0.1 eV lower in 2 of 27 (by 4 to 5%), and to such a deeper minimum in 1 of 28 (by 7% of its binding). Cells about twice as large moved 10 barriers by 0.05 eV on average (1.5% of their mean, but 45% of the smallest), and their binding energies by up to 7%, though the cases that depend most on the k-mesh weren't among them. In 4 cases VASP, on the same structures, differed by up to 0.02 eV in the barrier (at most 8%) and up to 0.13 eV in the binding energy (29% of that one).", "definitions": "A minimum counts if the guest has pulled none of the sheet's atoms from its place and lies within 3.4 Å of the defect's axis, or else only where no other was found. A landing is the lowest such one that an atom dropped from that side relaxed into, which can lie within the sheet, or at which the proposed paths stopped at over 2.3 Å from the middle on that side, if the way from there has the same top. A barrier is the path's top over that landing, so it leaves out the energy to get away again afterwards. The binding energy is the free atom's and the empty sheet's, less that of the deepest minimum that counts, which needn't lie on the path. A height is over the sheet's middle plane, as that lies about the atom. The solid metal is hcp Zr.", "empty_sheet": {"cell": "Mo21Te40", "unstrained_lattice_constant_A": 3.54, "faces_are_alike": true, "widest_straight_channel_radius_to_the_nuclei_A": 1.87, "cell_moment_muB": {"r²SCAN+rVV10": 0.0, "HSE06+rVV10": 0.0, "rev-vdW-DF2": 0.0, "RPBE": 0.0}, "highest_filled_and_lowest_empty_level_from_the_upper_vacuum_eV": {"r²SCAN+rVV10": [-5.1, -4.03], "HSE06+rVV10": [-5.35, -3.89]}, "about": "This is the lowest form that was found from starts near the plain cut. One whose atoms have hopped to other sites could be lower.", "largest_move_as_the_opening_relaxed_A": 0.45}, "free_atom_moment_muB": {"r²SCAN+rVV10": 4.0, "HSE06+rVV10": 4.0, "rev-vdW-DF2": 2.0, "RPBE": 2.0}, "outcome": "A trap lies on the path, out of which the atom has to climb about 1.2 eV in r²SCAN+rVV10, more than the barrier from above. In r²SCAN+rVV10 the opening holds the atom 4.0 eV more tightly than the perfect sheet does, so getting away costs more than passing. In its deepest minimum the guest has taken the site of one Mo, which it has pushed 2.2 Å away. That minimum still counts, as that atom keeps at least half of its bonds.", "energies": {"barrier_from_above_eV": {"r²SCAN+rVV10": 0.9, "HSE06+rVV10": 0.83, "rev-vdW-DF2": 0.91, "RPBE": 0.91}, "binding_energy_eV": {"r²SCAN+rVV10": 6.26, "HSE06+rVV10": 7.36, "rev-vdW-DF2": 6.31, "RPBE": 5.35}, "top_over_the_free_atom_eV": {"r²SCAN+rVV10": -5.1, "HSE06+rVV10": -5.76, "rev-vdW-DF2": -5.38, "RPBE": -4.5}, "top_over_the_deepest_minimum_eV": {"r²SCAN+rVV10": 1.15, "HSE06+rVV10": 1.6, "rev-vdW-DF2": 0.93, "RPBE": 0.85}, "deepest_minimum_over_the_solid_metal_eV": {"r²SCAN+rVV10": -0.3}, "top_over_the_solid_metal_eV": {"r²SCAN+rVV10": 0.86}, "deepest_minimum_over_an_adatom_on_the_perfect_sheet_eV": {"r²SCAN+rVV10": -4.01, "HSE06+rVV10": -4.77, "rev-vdW-DF2": -3.91, "RPBE": -3.58}, "top_over_an_adatom_on_the_perfect_sheet_eV": {"r²SCAN+rVV10": -2.86, "HSE06+rVV10": -3.17, "rev-vdW-DF2": -2.98, "RPBE": -2.73}}, "agreement": {"barrier_from_above": "The 4 functionals span 0.08 eV (9% of r²SCAN+rVV10's value), and agree on the sign.", "binding_energy": "The 4 functionals span 2.01 eV (32% of r²SCAN+rVV10's value), and agree on the sign.", "top_over_the_free_atom": "The 4 functionals span 1.26 eV (25% of r²SCAN+rVV10's value), and agree on the sign."}, "landing_from_above": {"height_A": 1.97, "nearest_neighbours_A": {"Mo": [2.64, 2.65, 2.65]}, "guest_hirshfeld_moment_muB": 0.0, "guest_bader_charge_e": 1.16, "largest_move_of_a_sheet_atom_A": 0.17, "cell_moment_muB": {"r²SCAN+rVV10": 0.0, "HSE06+rVV10": 0.0, "rev-vdW-DF2": 0.0, "RPBE": 0.0}, "highest_filled_and_lowest_empty_level_from_the_upper_vacuum_eV": {"r²SCAN+rVV10": [-4.68, -3.83], "HSE06+rVV10": [-4.96, -3.69]}}, "deepest_minimum": {"height_A": -0.0, "nearest_neighbours_A": {"Mo": [2.66, 2.76, 3.03, 3.18], "Te": [3.0, 3.0, 3.12, 3.12]}, "guest_hirshfeld_moment_muB": 0.12, "guest_bader_charge_e": 1.32, "sheet_bonds_opened": ["Mo–Mo from 2.76 to 5.42 Å", "Mo–Mo from 2.76 to 5.30 Å"], "sheet_bonds_made": ["Mo–Mo from 3.86 to 2.56 Å", "Mo–Mo from 3.86 to 2.58 Å", "Mo–Te from 4.87 to 2.83 Å", "Mo–Te from 4.87 to 2.83 Å"], "largest_move_of_a_sheet_atom_A": 2.22, "cell_moment_muB": {"r²SCAN+rVV10": 0.0, "HSE06+rVV10": 0.0, "rev-vdW-DF2": 0.0, "RPBE": 0.0}, "highest_filled_and_lowest_empty_level_from_the_upper_vacuum_eV": {"r²SCAN+rVV10": [-4.78, -4.37], "HSE06+rVV10": [-5.11, -4.39]}}, "top_of_the_path": {"height_A": 1.42, "nearest_neighbours_A": {"Mo": [2.7, 2.83, 2.87], "Te": [2.96, 2.96, 3.32]}, "guest_hirshfeld_moment_muB": 0.17, "guest_bader_charge_e": 1.26, "sheet_bonds_opened": ["Mo–Mo from 2.76 to 4.54 Å", "Mo–Mo from 2.76 to 4.50 Å"], "sheet_bonds_made": ["Mo–Mo from 3.86 to 2.78 Å", "Mo–Mo from 3.86 to 2.84 Å"], "largest_move_of_a_sheet_atom_A": 1.52, "cell_moment_muB": {"r²SCAN+rVV10": 0.0, "HSE06+rVV10": 0.0, "rev-vdW-DF2": 0.0, "RPBE": 0.0}, "highest_filled_and_lowest_empty_level_from_the_upper_vacuum_eV": {"r²SCAN+rVV10": [-4.7, -4.43], "HSE06+rVV10": [-5.02, -4.38]}, "energy_of_bending_the_sheet_alone_eV": 2.5}, "path": {"about": "From above to below, in r²SCAN+rVV10, without the finer mesh. Energies count from the landing from above, and the images' include the smearing's entropy.", "steps": [{"minimum_eV": 0.0, "height_A": 1.97, "nearest_neighbours_A": {"Mo": [2.64, 2.65, 2.65]}}, {"hop": "climbed", "top_eV": 0.82, "images_height_A": [1.97, 1.83, 1.42, 0.98, 0.16, 0.0, -0.0], "images_eV": [0.0, 0.4, 0.82, 0.35, -0.15, 0.01, -0.36], "images_cell_moment_muB": [0.0, 0.0, 0.0, 0.0, 0.0, 0.0, 0.0], "its_dips_relaxed": [{"minimum_eV": -0.3, "height_A": 0.0, "nearest_neighbours_A": {"Mo": [2.63, 2.77, 3.07, 3.16], "Te": [2.98, 2.98, 3.15, 3.15]}}]}, {"minimum_eV": -0.36, "height_A": -0.0, "nearest_neighbours_A": {"Mo": [2.66, 2.76, 3.03, 3.18], "Te": [3.0, 3.0, 3.12, 3.12]}}, {"hop": "a copy of another by symmetry", "top_eV": 0.82, "images_height_A": [0.0, -0.0, -0.16, -0.98, -1.42, -1.83, -1.97], "images_eV": [-0.36, 0.01, -0.15, 0.35, 0.82, 0.4, 0.0], "images_cell_moment_muB": [0.0, 0.0, 0.0, 0.0, 0.0, 0.0, 0.0], "its_dips_relaxed": [{"minimum_eV": -0.3, "height_A": -0.0, "nearest_neighbours_A": {"Mo": [2.63, 2.77, 3.07, 3.16], "Te": [2.98, 2.98, 3.15, 3.15]}}]}, {"minimum_eV": 0.0, "height_A": -1.97, "nearest_neighbours_A": {"Mo": [2.64, 2.65, 2.65]}}], "crosses_this_far_from_the_axis_A": 1.4, "higher_paths_tops_eV": [0.9, 1.03]}, "structures": {"about": "Cartesian positions in Å, from r²SCAN+rVV10, of the guest and of 24 of the sheet's atoms about its way.", "cell": [[15.928, 3.065, 0.0], [-10.619, 12.261, 0.0], [0.0, 0.0, 18.0]], "empty": ["Mo -1.38 0.81 0.00", "Mo -3.51 4.02 0.00", "Te -1.70 2.90 1.77", "Te -1.70 2.90 -1.77", "Mo 3.48 -2.01 0.00", "Mo 1.39 0.79 0.00", "Te 3.36 0.02 1.77", "Te 3.36 0.02 -1.77", "Mo 0.00 4.02 0.00", "Te 1.70 2.88 1.77", "Te 1.70 2.88 -1.77", "Mo 5.24 1.03 0.00", "Mo 3.51 4.01 0.00", "Te 5.31 3.05 1.79", "Te 5.31 3.05 -1.79", "Mo -3.48 -2.01 0.00", "Te -1.66 -2.92 1.77", "Te -1.66 -2.92 -1.77", "Te -3.35 0.03 1.77", "Te -3.35 0.03 -1.77", "Mo 1.72 -5.05 0.00", "Mo -0.01 -1.60 0.00", "Te 1.65 -2.91 1.77", "Te 1.65 -2.91 -1.77"], "landing_from_above": ["Zr 0.00 0.00 1.95", "Mo -1.52 0.89 -0.03", "Mo -3.50 4.04 0.01", "Te -1.69 2.93 1.79", "Te -1.71 2.99 -1.82", "Mo 3.49 -2.02 -0.01", "Mo 1.53 0.87 -0.03", "Te 3.39 0.00 1.79", "Te 3.44 -0.02 -1.82", "Mo 0.00 4.04 -0.01", "Te 1.70 2.92 1.78", "Te 1.71 2.98 -1.82", "Mo 5.25 1.02 0.01", "Mo 3.51 4.03 0.01", "Te 5.30 3.05 1.80", "Te 5.30 3.05 -1.78", "Mo -3.50 -2.01 -0.01", "Te -1.69 -2.94 1.79", "Te -1.73 -2.97 -1.82", "Te -3.38 0.01 1.78", "Te -3.43 0.00 -1.82", "Mo 1.73 -5.05 0.01", "Mo -0.01 -1.76 -0.03", "Te 1.68 -2.93 1.78", "Te 1.72 -2.97 -1.82"], "deepest_minimum": ["Zr 0.60 1.24 0.00", "Mo -1.93 0.44 0.00", "Mo -3.43 3.89 0.00", "Te -1.58 2.66 1.72", "Te -1.58 2.66 -1.72", "Mo 3.62 -2.14 0.00", "Mo 3.27 1.95 0.00", "Te 3.50 -0.07 1.78", "Te 3.50 -0.07 -1.78", "Mo 0.03 4.21 0.00", "Te 1.79 3.27 1.87", "Te 1.79 3.27 -1.87", "Mo 5.53 0.74 0.00", "Mo 3.51 4.52 0.00", "Te 5.25 3.03 1.71", "Te 5.25 3.03 -1.71", "Mo -3.67 -2.12 0.00", "Te -1.89 -3.02 1.87", "Te -1.89 -3.02 -1.87", "Te -3.66 -0.15 1.91", "Te -3.66 -0.15 -1.91", "Mo 1.71 -4.98 0.00", "Mo -0.54 -1.73 0.00", "Te 1.53 -2.79 1.69", "Te 1.53 -2.79 -1.69"], "top_of_the_path": ["Zr 0.79 0.45 1.41", "Mo -1.72 0.55 0.03", "Mo -3.45 3.95 0.03", "Te -1.61 2.72 1.80", "Te -1.66 2.75 -1.71", "Mo 3.48 -1.93 0.03", "Mo 2.70 1.54 -0.16", "Te 3.66 -0.04 1.96", "Te 3.65 -0.10 -2.00", "Mo 0.09 3.94 0.01", "Te 1.83 3.18 1.95", "Te 1.76 3.19 -2.01", "Mo 5.38 0.81 -0.02", "Mo 3.40 4.30 -0.04", "Te 5.25 3.05 1.63", "Te 5.26 3.04 -1.70", "Mo -3.61 -2.08 -0.01", "Te -1.86 -3.01 1.84", "Te -1.83 -2.98 -1.85", "Te -3.58 -0.08 1.83", "Te -3.55 -0.08 -1.84", "Mo 1.71 -4.95 0.02", "Mo -0.40 -1.71 0.04", "Te 1.55 -2.76 1.79", "Te 1.55 -2.78 -1.69"]}, "run_times": ["relaxation with r²SCAN+rVV10 in our DFT code (3 atoms): 9 s on 8 vCPUs (AMD EPYC).", "starting structures, relaxed by the learned potential PET-MAD-S 1.6 (61 atoms): 36 s on 4 vCPUs (AMD EPYC).", "r²SCAN+rVV10 relaxations in our DFT code, with searches for lower electronic states, 26 runs (61 to 62 atoms): 117 to 1,210 s each on 16 vCPUs (AMD EPYC, Intel Xeon).", "a search for resting places and paths, by the learned potential PET-MAD-S 1.6 (62 atoms): 843 s on 8 vCPUs (Intel Xeon).", "r²SCAN+rVV10 climbing elastic band in our DFT code, with a search for lower electronic states at its top, 8 runs (62 atoms): 892 to 7,401 s each on 16 vCPUs (AMD EPYC, Intel Xeon).", "single points in our DFT code, with searches for lower electronic states, by r²SCAN+rVV10, rev-vdW-DF2, RPBE, 6 runs (1 to 62 atoms): 116 to 1,870 s each on 16 vCPUs (AMD EPYC, AMD EPYC 9755, Intel Xeon, Intel Xeon 6975P-C).", "HSE06+rVV10 single point in our DFT code, started from r²SCAN+rVV10's, with searches for lower electronic states, 3 runs (62 atoms): 47 to 131 s each on one H100.", "single points in our DFT code, with searches for lower electronic states, by r²SCAN+rVV10 (61 atoms): 1,138 s on 16 vCPUs (AMD EPYC 9755).", "HSE06+rVV10 single point in our DFT code, started from r²SCAN+rVV10's, with searches for lower electronic states, 2 runs (1 to 61 atoms): 15 to 58 s each on one H200.", "r²SCAN+rVV10 single points of the free atom in our DFT code, from 2 starts of its spin, with searches for lower electronic states (1 atoms): 251 s on 8 vCPUs (Intel Xeon).", "rev-vdW-DF2 single points of the free atom in our DFT code, from 2 starts of its spin, with searches for lower electronic states (1 atoms): 97 s on 8 vCPUs (AMD EPYC).", "RPBE single points of the free atom in our DFT code, from 2 starts of its spin, with searches for lower electronic states (1 atoms): 145 s on 8 vCPUs (Intel Xeon).", "HSE06+rVV10 single points of the free atom in our DFT code, from 2 starts of its spin, with searches for lower electronic states (1 atoms): 185 s on 8 vCPUs (AMD EPYC).", "r²SCAN+rVV10 relaxation of the solid metal in our DFT code (2 atoms): 18 s on 8 vCPUs (Intel Xeon)."]}